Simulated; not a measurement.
{"formula": "Ta3Fe8In", "space_group": "P3m1", "property": "band gap", "method": {"name": "HSE06, without phonons or spin–orbit coupling", "program": "dft", "known_error": "In our tests HSE06 closed several narrow gaps, of up to 0.3 eV, and an optical one of 0.75 eV. A zero can also be false where the real crystal has a lower symmetry."}, "notes": ["The remaining notes are on the crystal's structure and ground state.", "r²SCAN puts the magnetic metals Cr, Fe and Co too low in energy beside many of their compounds, so one that has been made can seem unstable, most of all where that element is among its competing phases.", "r²SCAN can give a metal moments that are too large, or that the real one lacks, and can choose the wrong order."], "structure": {"cell": {"a": 4.878, "c": 7.935}, "sites": [["Ta", "1a", 0, 0, 0], ["Ta", "1a", 0, 0, 0.3765], ["Ta", "1b", "1/3", "2/3", 0.4952], ["Fe", "1c", "2/3", "1/3", 0.4353], ["Fe", "1c", "2/3", "1/3", 0.9362], ["Fe", "3d", 0.4976, 0.5024, 0.1898], ["Fe", "3d", 0.8351, 0.1649, 0.6821], ["In", "1b", "1/3", "2/3", 0.8745]], "relaxed_in": "r²SCAN", "starting_structure": "a calculated one, made by putting other elements into a structure from the Materials Project or the Crystallography Open Database and relaxing it with the learned potential PET-OMat"}, "values": {"band_gap_eV": 0.0}, "ground_state": {"method": "r²SCAN", "program": "dft", "energy_above_hull_meV_per_atom": 23, "band_gap_eV": 0.0, "band_gap_with_spin_orbit_eV": 0.0, "magnetic_order": "ferrimagnetic"}, "notes_on_the_results": {"notes": ["Neither spin has a gap at the Fermi level in HSE06."]}, "run_times": {"this_property": ["HSE06 single point with band energies (12 atoms, 144 k-points, bands at 8 k-points, spin-polarised): 3.5 min on 16 vCPUs (AMD EPYC).", "HSE06 single point (12 atoms, 144 k-points, spin-polarised): 74 s on 16 vCPUs (AMD EPYC).", "Together these used 76 vCPU-minutes."]}}